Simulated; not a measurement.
{"formula": "K2Zn2Be2Si3O11", "space_group": "Imma", "property": "band gap under pressure", "method": {"name": "r²SCAN, from cells of slightly less and more volume with the shape and atoms relaxed, at 0 K", "program": "dft", "known_error": "In our tests of r²SCAN on nine mostly stiff crystals without moments, the gap's dE/d ln V was on average 1.0 eV from the measured one and its dE/dP 7 meV per GPa, though a soft crystal's error per GPa can be many times that."}, "notes": ["The remaining notes are on the crystal's structure and ground state.", "The gap in r²SCAN is typically 20 to 30% too narrow, by our tests."], "structure": {"cell": {"a": 6.754, "b": 9.63, "c": 14.974}, "sites": [["K", "4e", 0, 0.25, 0.0507], ["K", "4e", 0, 0.25, 0.6377], ["Zn", "8g", 0.25, 0.0995, 0.25], ["Be", "8f", 0.3255, 0, 0], ["Si", "4e", 0, 0.25, 0.4022], ["Si", "8h", 0, 0.0901, 0.8657], ["O", "4e", 0, 0.25, 0.8259], ["O", "8h", 0, 0.0092, 0.2243], ["O", "8h", 0, 0.1115, 0.464], ["O", "8i", 0.1974, 0.25, 0.3391], ["O", "16j", 0.1995, 0.0652, 0.9209]], "relaxed_in": "r²SCAN", "starting_structure": "a measured one from the Crystallography Open Database"}, "values": {"gap_slope_with_pressure_meV_per_GPa": 66.0, "gap_slope_with_log_volume_eV": -6.96, "least_direct_gap_slope_with_log_volume_eV": -6.96, "hydrostatic_bulk_modulus_GPa": 106}, "ground_state": {"method": "r²SCAN", "program": "dft", "energy_above_hull_meV_per_atom": 0, "band_gap_eV": 4.34, "magnetic_order": "none"}, "notes_on_the_results": {"notes": ["With 2% less and more volume (steps of 0.02 in ln V), and the shape and atoms relaxed, the pressure changes by +2.19 and −2.04 GPa, which is a bulk modulus of 106 GPa. Each 1% of volume changes a by 0.28%, b by 0.18% and c by 0.54%.", "The r²SCAN gap changes by +137 meV when squeezed and by −142 meV when stretched, so dE/d ln V is −6.96 eV and dE/dP is 66.0 meV per GPa.", "The gap stays direct, so the least direct gap has nearly the same slope."]}, "run_times": {"this_property": ["r²SCAN relaxation in a fixed cell, 6 runs (40 atoms, 96 k-points): from 17 s (1 step) to 43 s (6 steps) on 16 vCPUs (AMD EPYC), summing to 3.0 min.", "r²SCAN single point with band energies, 3 runs (40 atoms, 24 k-points, bands at 40 k-points): 16 to 24 s each on 16 vCPUs (AMD EPYC), summing to 57 s.", "Together these used 63 vCPU-minutes."]}}